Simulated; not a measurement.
{"formula": "Tl3AlBr6", "space_group": "Cmc2_1", "property": "electric field gradients and quadrupole couplings", "method": {"name": "r²SCAN+rVV10", "program": "dft", "known_error": "In our tests on 74 crystals, 83 quadrupole couplings of various elements lay typically 10% from the measured ones, and within 25% four times in five, though small ones can be far off."}, "notes": ["The gradients are for atoms at rest. Vzz is the tensor's principal value of largest size. A coupling is the size of eQVzz/h, for the isotope's tabulated quadrupole moment Q (Stone, IAEA, INDC(NDS)-0833, 2021). A site's number counts its element's sites in the structure's order.", "Spin–orbit coupling is left out, which can move the gradients at and beside Tl. In our tests it moved some heavy elements' by next to nothing, and Bi's in Bi₂Se₃ by over half.", "We haven't compared a gradient at Tl1 and Tl2 with measurement, so the known error doesn't cover it.", "The remaining notes are on the crystal's structure and ground state.", "Without spin–orbit coupling, the gap in r²SCAN+rVV10 of a halide of Tl or Pb is typically about 10% too narrow.", "With spin–orbit coupling a gap in r²SCAN+rVV10 is usually too narrow, so it needn't be nearer the real one than the gap without."], "caution": "Some of these results are doubtful; see the notes after them.", "structure": {"cell": {"a": 11.585, "b": 16.25, "c": 7.775}, "sites": [["Tl", "4a", 0, 0.0988, 0], ["Tl", "8b", 0.1779, 0.4058, 0.0309], ["Al", "4a", 0, 0.2938, 0.5933], ["Br", "4a", 0, 0.2647, 0.3048], ["Br", "4a", 0, 0.4355, 0.6388], ["Br", "8b", 0.1639, 0.2432, 0.7261], ["Br", "8b", 0.17, 0.0113, 0.2701]], "relaxed_in": "r²SCAN+rVV10", "starting_structure": "a calculated one from the Alexandria database"}, "values": {"sites": {"Tl1": {"Vzz_1e21_V_per_m2": 2.5, "asymmetry": 0.01}, "Tl2": {"Vzz_1e21_V_per_m2": 14.9, "asymmetry": 0.78}, "Al": {"Vzz_1e21_V_per_m2": 0.66, "asymmetry": 0.67, "isotope": "27Al", "quadrupole_coupling_size_MHz": 2.32, "highest_NQR_line_MHz": 0.649}, "Br1": {"Vzz_1e21_V_per_m2": 28.3, "asymmetry": 0.11, "Vzz_axis": "towards a neighbouring Al", "isotope": "79Br", "quadrupole_coupling_size_MHz": 211, "highest_NQR_line_MHz": 106}, "Br2": {"Vzz_1e21_V_per_m2": 26.1, "asymmetry": 0.15, "Vzz_axis": "towards a neighbouring Al", "isotope": "79Br", "quadrupole_coupling_size_MHz": 195, "highest_NQR_line_MHz": 97.9}, "Br3": {"Vzz_1e21_V_per_m2": 25.6, "asymmetry": 0.24, "Vzz_axis": "towards a neighbouring Al", "isotope": "79Br", "quadrupole_coupling_size_MHz": 191, "highest_NQR_line_MHz": 96.3}, "Br4": {"Vzz_1e21_V_per_m2": -4.94, "asymmetry": 0.81, "Vzz_axis": "at 87° to its shortest bond (to Tl)", "isotope": "79Br", "quadrupole_coupling_size_MHz": 36.9, "highest_NQR_line_MHz": 20.4}}}, "ground_state": {"method": "r²SCAN+rVV10", "program": "dft", "energy_above_hull_meV_per_atom": 50, "magnetic_order": "none"}, "notes_on_the_results": {"notes": ["By Löwdin's projections, Br1's p orbital along the axis of Vzz holds 1.61 electrons, and the two across it 1.88 each on average; Br2's p orbital along the axis of Vzz holds 1.62 electrons, and the two across it 1.86 each on average; Br3's p orbital along the axis of Vzz holds 1.62 electrons, and the two across it 1.86 each on average. These counts move charge from anions to cations, so they compare only between sites with like neighbours, and to about 0.03 electron. In our tests such counts followed large changes of a gradient, but not always those of about 10%.", "Where the asymmetry is near 1, Vzz's sign and axis say little.", "The remaining notes are on the crystal's structure and ground state.", "The crystal's relaxation moved far from the starting structure.", "The crystal's strongest bonds, judged by their lengths, formed chains before its relaxation, and now form a three-dimensional network."]}, "run_times": {"this_property": ["r²SCAN+rVV10 single point with electric field gradients (20 atoms, 75 k-points): 19 s on 16 vCPUs (Intel Xeon).", "r²SCAN+rVV10 single point (20 atoms, 75 k-points): 29 s on 16 vCPUs (Intel Xeon).", "Together these used 13 vCPU-minutes."]}}